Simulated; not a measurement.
{"formula": "Ga2Se3", "space_group": "Cc", "property": "relaxed structure and ground state", "method": {"name": "r²SCAN+D4", "program": "dft", "in_general": "The crystal is relaxed with density functional theory in a plane-wave PAW code, using r²SCAN+D4, with spin. That is r²SCAN, a meta-GGA functional, with the D4 correction for dispersion forces. DFT starts from a learned potential's guess (PET-MAD or PET-OMat) where that lies near the starting structure, and from the starting structure too where the guess goes far. A few collinear magnetic orders are tried wherever a moment survives, and the relaxation keeps the starting symmetry unless such an order lowers it. All this is at 0 K, for perfectly ordered crystals, without zero-point energy, spin–orbit coupling or a Hubbard U. D4 adds an attraction between pairs of atoms, whose strength goes by their elements, their numbers of neighbours and their estimated charges, and a term for triples. For many elements the pairs' strength can change abruptly with the number of neighbours, which put steps of up to 40 meV per atom in the energies of their measured crystals as we scaled the cells. Such steps turned up with Be, Na, Mg, K, Ca, Cr, Mn, Fe, Co, Ni, Rb, Sr, Tc, Ru, Pd, In, Sn, Cs, Ba, Eu, Re, Os, Tl and Pb, though seldom with some of them. Smaller ones, of up to about 7 meV per atom, also turned up with some of the other elements, most often Mo and W."}, "values": {"volume_Å3_per_atom": 24.7, "density_g_per_cm3": 5.06, "formation_energy_eV_per_atom": -0.699, "band_gap_eV": 1.66, "least_direct_gap_eV": 1.66, "magnetic_order": "none"}, "structure": {"cell": {"a": 6.682, "b": 11.72, "c": 6.661, "beta": 108.72}, "sites": [["Ga", "4a", 0, 0.0851, 0], ["Ga", "4a", 0.0315, 0.2519, 0.5034], ["Se", "4a", 0.1323, 0.4165, 0.3619], ["Se", "4a", 0.1434, 0.2585, 0.8905], ["Se", "4a", 0.165, 0.0784, 0.386]], "relaxed_in": "r²SCAN+D4", "starting_structure": "a measured one from the Crystallography Open Database", "before_relaxation": {"space_group": "Cc", "cell": {"a": 6.66, "b": 11.65, "c": 6.66, "beta": 108.12}, "sites": [["Ga", "4a", 0, 0.0798, 0], ["Ga", "4a", 0.0301, 0.2568, 0.5033], ["Se", "4a", 0.1312, 0.4207, 0.3632], ["Se", "4a", 0.1411, 0.2572, 0.8927], ["Se", "4a", 0.1678, 0.0818, 0.3884]]}}, "measured": ["Measured at an unlisted temperature: a = 6.660 Å, b = 11.650 Å, c = 6.660 Å and β = 108.12° (Acta Crystallographica C 39, 968, 1983; COD 2020137). The relaxed volume is 0.6% larger. In the measured cell, the relaxed fractional coordinates put every atom within 0.07 Å of its measured place."], "notes_on_the_results": {"notes": ["Relaxed Ga₂Se₃: space group Cc, 10 atoms in the primitive cell, 24.70 Å³ per atom, 5.06 g/cm³", "Neighbours: Ga1 has 4 Se (1 at 2.33, 2 at 2.45 and 1 at 2.46 Å) [GaSe₄ tetrahedron, angles 102 to 118°]. Ga2 has 4 Se at 2.34 to 2.46 Å [GaSe₄ tetrahedron, angles 105 to 112°]. Se1 has 2 Ga at 2.33 and 2.34 Å (104° apart). Se2 has 3 Ga (1 at 2.44 and 2 at 2.46 Å). Se3 has 3 Ga at 2.45 Å. The shortest Ga–Ga distance is 3.67 Å.", "Formation energy: −0.699 eV per atom, from α-Ga (space group Cmce) and trigonal Se (space group P3_121).", "Magnetism: no moments survive from a start with parallel spins.", "Band gap (r²SCAN+D4): 1.66 eV, direct, at Γ."]}, "run_times": {"this_calculation": ["r²SCAN+D4 single point, 2 runs (10 atoms): 25 s (36 k-points, spin-polarised) and 45 s (180 k-points) on 4 vCPUs.", "r²SCAN+D4 relaxation (10 atoms, 36 k-points, 5 steps): 29 s on 4 vCPUs (Intel Xeon).", "r²SCAN+D4 single point with band energies (10 atoms, 36 k-points, bands at 97 k-points): 24 s on 16 vCPUs (AMD EPYC).", "r²SCAN+D4 single point with band energies (10 atoms, 36 k-points, bands at 5 k-points): 10 s on 4 vCPUs (AMD EPYC).", "Together these used 14 vCPU-minutes."]}}